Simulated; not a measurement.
{"formula": "SrPdF5", "space_group": "C2/c", "property": "dielectric response", "method": {"name": "r²SCAN finite displacements for the vibrations and the Born charges, by forces and Berry phases, and HSE06 perturbation theory for the electronic permittivity, at 0 K, in its magnetic order", "program": "dft", "known_error": "In our tests of this method on magnetic insulators in which HSE06 gave a value, most of them with a U, the electronic permittivity was typically 5% from the measured one (12 crystals, whose mean errors reached 10%), and the static one typically 7% (15, many measured at room temperature, whose mean errors reached 21%), but no tested crystal had a moment on a 4d or 5d metal."}, "notes": ["Perturbation theory here doesn't take r²SCAN with spin, so the electronic permittivity is HSE06's, on the same structure.", "The indices and the reflectance, at normal incidence, hold well below the gap and above the vibrations, and the polarisability is by Clausius and Mossotti's relation. A single permittivity is a mean over directions, and the single index and the reflectance follow from the mean electronic permittivity. The principal indices are listed lowest first, and the birefringence is their spread.", "Tensors have x along a and y in the plane of a and b, and a Born tensor is that of the atom at its site's listed position, with a row for each direction of the field. An element's sites are numbered in the structure's order.", "The listed frequencies are harmonic, at Γ and transverse, with each degenerate set given once. Stability away from Γ wasn't calculated.", "The remaining notes are on the crystal's structure and ground state.", "r²SCAN can choose the wrong magnetic order, or give one to a crystal that really has none."], "caution": "Some of these results are doubtful; see the notes after them.", "structure": {"cell": {"a": 9.561, "b": 6.575, "c": 8.405, "beta": 116.18}, "sites": [["Sr", "4e", 0, 0.4534, 0.25], ["Pd", "4a", 0, 0, 0], ["F", "4e", 0, 0.0707, 0.25], ["F", "8f", 0.0079, 0.2987, 0.9771], ["F", "8f", 0.2248, 0.0136, 0.6141]], "relaxed_in": "r²SCAN", "starting_structure": "a calculated one from the Alexandria database"}, "values": {"static_permittivity": 5.54, "electronic_permittivity": 2.71, "ionic_permittivity": 2.84, "refractive_index": 1.65, "principal_refractive_indices": [1.535, 1.547, 1.836], "birefringence": 0.302, "reflectance_below_the_gap": 0.06, "electronic_polarisability_Å3_per_formula_unit": 10.3, "static_permittivity_tensor": [[5.02, 0, -0.75], [0, 5.42, 0], [-0.75, 0, 6.19]], "electronic_permittivity_tensor": [[2.58, 0, -0.39], [0, 2.36, 0], [-0.39, 0, 3.18]], "born_charges_e": [{"site": "Sr", "mean": 2.67, "tensor": [[2.77, 0, 0.16], [0, 2.72, 0], [0.18, 0, 2.5]]}, {"site": "Pd", "mean": 2.9, "tensor": [[2.89, -0.25, -0.08], [-0.08, 2.77, 0.11], [-0.09, 0.4, 3.02]]}, {"site": "F1", "mean": -1.29, "tensor": [[-0.82, 0, 0.88], [0, -0.86, 0], [0.88, 0, -2.18]]}, {"site": "F2", "mean": -1.09, "tensor": [[-0.54, -0.1, 0.21], [-0.1, -1.86, 0.15], [0.2, 0.14, -0.85]]}, {"site": "F3", "mean": -1.05, "tensor": [[-1.88, -0.12, -0.69], [-0.08, -0.45, -0.03], [-0.69, -0.04, -0.82]]}], "infrared_active_frequencies_cm-1": [93, 112, 118, 147, 153, 171, 193, 215, 216, 231, 235, 237, 250, 254, 283, 324, 426, 497, 498, 564, 591], "permittivity_that_each_adds": [0.03, 0.43, 0.09, 0.18, 0.35, 0.41, 0.06, 0.14, 0.0, 0.0, 0.01, 0.0, 0.0, 0.01, 0.27, 0.02, 0.33, 0.24, 0.0, 0.26, 0.0], "other_optical_frequencies_cm-1": [12, 36, 39, 104, 111, 145, 162, 186, 189, 197, 212, 219, 255, 316, 434, 434, 551, 575], "highest_polar_longitudinal_frequency_cm-1": 655}, "ground_state": {"method": "r²SCAN", "program": "dft", "energy_above_hull_meV_per_atom": 27, "magnetic_order": "antiferromagnetic"}, "notes_on_the_results": {"notes": ["Of the 2.84 that the ions add to the mean permittivity, 0.43 comes from the vibration at 112 cm⁻¹ (kinetic energy 56% Sr, 25% F and 19% Pd), 0.41 from that at 171 cm⁻¹ (53% Sr and 41% F) and 0.35 from that at 153 cm⁻¹ (48% F, 37% Sr and 14% Pd). The polar vibrations' mean frequency, weighted by what each adds and taken over inverse squares, is 177 cm⁻¹.", "The lowest optical vibration's kinetic energy is 100% F, and the highest one's 77% F and 23% Pd.", "The lowest frequency is too near zero to tell whether the crystal would distort, since for such a vibration a real one under 20 cm⁻¹ can't be told from an imaginary one.", "Where the gap without exact exchange is narrow or closed, as it is here, HSE06's electronic permittivity can be far off.", "Whether it has a gap depends on its magnetic state, since it is a metal in at least one other that was tried.", "The structure's symmetry forbids piezoelectricity.", "For comparison, the crystal was relaxed again and calculated wholly in PBEsol, with a U of 3.5 eV on Pd. Its volume there is 0.9% smaller. Its gap on the k-mesh is then 1.66 eV. That gives a mean electronic permittivity of 3.54 and a static one of 6.58, with the lowest vibration at 20 cm⁻¹. That relaxation, and any run in PBEsol with phonons or Berry phases, count in this record's times, but not in its values.", "The remaining notes are on the crystal's structure and ground state.", "Without a U, the gap in r²SCAN of a compound with moments on an open d shell can be several times too narrow."]}, "run_times": {"this_property": ["r²SCAN finite-difference Γ-point phonons with their ground state (14 atoms, 96 k-points, spin-polarised): 6.7 min on 16 vCPUs (AMD EPYC).", "r²SCAN single point with Berry-phase polarisation, 22 runs (14 atoms, 7×7×7 k-mesh, spin-polarised): 31 to 52 s each on 16 vCPUs (AMD EPYC), summing to 17 min.", "HSE06 single point (14 atoms, 45 k-points, spin-polarised): 49 s on 16 vCPUs (AMD EPYC).", "HSE06 DFPT permittivity and Born charges with their ground state (14 atoms, 45 k-points, further k-points of its own for the field's response, spin-polarised): 9.3 min on 32 vCPUs (AMD EPYC).", "PBEsol+U single point, 4 runs (14 atoms, spin-polarised): from 11 s (30 k-points, light settings) to 18 s (48 k-points) on 4 vCPUs (AMD EPYC), summing to 58 s.", "PBEsol+U single point (14 atoms, 189 k-points, spin-polarised): 20 s on 16 vCPUs (AMD EPYC).", "PBEsol+U search for the lowest filling of the orbitals, 2 runs (14 atoms, 15 k-points, spin-polarised, light settings): 7 to 9 s each on 4 vCPUs (AMD EPYC).", "PBEsol+U relaxation (14 atoms, 48 k-points, spin-polarised, 6 steps): 13 s on 16 vCPUs (AMD EPYC).", "PBEsol+U single point with band energies, 4 runs (14 atoms, 189 k-points, spin-polarised): from 18 s (bands at 30 k-points) to 33 s (bands at 182 k-points) on 16 vCPUs (AMD EPYC), summing to 90 s.", "PBEsol+U DFPT Γ-point phonons, permittivity and Born charges with their ground state (14 atoms, 64 k-points, 432-point k-mesh for the density and further k-points of its own for the field's response, spin-polarised): 2.9 min on 32 vCPUs (AMD EPYC).", "Together these used 14 vCPU-hours."]}}